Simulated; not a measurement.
{"material": "Re(0001) on Pb-ended PbTiO₃(100) (tetragonal perovskite structure)", "family": "metal films on oxides and halides", "design": {"metal": "Re(0001)", "substrate": "PbTiO3(100):Pb"}, "interface": "Re(0001) on Pb-ended PbTiO₃(100) (tetragonal perovskite structure)", "metal_structure": "hcp", "model": "A clean film on a clean face, at 0 K. It is strained to a common cell with at least six of its atoms to a layer, and never to a smaller one or a multiple of that, even where the two lattices match, so it usually meets the face at many different sites. The work of adhesion is the work to part them, or twice the metal's surface energy if that is less. The contact angle follows from it by the Young–Dupré equation.", "method": "r²SCAN+rVV10 with PAW at 450 eV, in the DFT code. The learned potential PET-MAD searched for the face's reconstruction and the film's placing, and DFT relaxed the lowest that it found, with the ceramic's lower half held and the film's outer layers rigid. There is no dipole correction. Each material's crystal and surface energy, and an insulator's band edges, were calculated once beforehand, and aren't among this design's timed runs.", "check_against_measurements": {"summary": "The work of adhesion was compared with published wetting, mostly read at second hand (Harding 1970, Ogino 1973, Li 1992, Gladkikh 2015, and others). Nearly all is of liquid drops, whose works were divided by 0.78, the median ratio of the liquids' measured tensions to the calculated surface energies. On 46 pairs, changes were 0.73 J/m² off, against 0.84 for predicting none, but changes of substrate alone were no better than predicting none, and Fe, Co and Ni on silica came out about 1 J/m² too low. So the least change is supported only for a change of metal. A single contact angle, fitted to all pairs, does better, at 0.60. Pairs that reacted in the laboratory were left out, though some are allowed here, such as Ti on MgO. The angle was not scored, and the height and the barrier are unchecked. Three pairs that were found later, on Y₂O₃ and BaTiO₃, were missed by 0.4 to 0.6 J/m², and leave those figures nearly as they are. Only 16 of the listed crystals were compared, so the rest are unchecked, as are films of Sb, Bi and compounds.", "properties": {"work of adhesion": {"bar": "missed, with an error in a change of 0.73 J/m² where at most 0.45 was allowed, and 73% of signs right where 80% were needed", "least_change_taken_as_resolved": "0.8 J/m²"}}, "failed": {"a work of adhesion's change between two substrates": "an error in a change of 0.68 J/m², against a bar of 0.45 and 0.60 for predicting no change"}}, "warnings": ["This face's ending names its highest atoms, or an ionic crystal's highest cation, which needn't make up its whole outer plane.", "A barrier below about 1 eV may be no barrier at all, since r²SCAN's Fermi level stops near its own conduction edge, which lies up to 0.8 eV below HSE06's.", "There is no Hubbard U, and no spin unless the metal is a magnet, so electrons that pass to the oxide's cations are poorly described.", "There is no spin–orbit coupling, which weakens the bonds of metallic bismuth, and lowers the conduction edge of a compound of lead or bismuth."], "work_of_adhesion_J_per_m2": 1.03, "work_to_part_J_per_m2": 1.03, "work_to_part_before_sides_relax_J_per_m2": 2.47, "work_to_part_by_PET_MAD_J_per_m2": 0.74, "contact_angle_degrees": 133, "metal_surface_energy_J_per_m2": 3.21, "ceramic_surface_energy_mean_of_both_faces_J_per_m2": 1.07, "first_layer_above_highest_ceramic_atom_angstrom": 2.43, "first_layer_to_nearest_ceramic_atom": {"Re–Ti": {"least_angstrom": 4.04, "mean_angstrom": 4.87}, "Re–O": {"least_angstrom": 1.86, "mean_angstrom": 3.11}, "Re–Pb": {"least_angstrom": 2.89, "mean_angstrom": 3.21}}, "in_the_top_angstrom_of_a_cell_of_the_bare_face": "1 Pb and 1 O", "area_angstrom2": 65.3, "film_principal_strains": [0.0446, -0.0469], "angle_as_laid_between_film_shortest_in_plane_bond_and_face_shortest_repeat_degrees": 8.8, "k_mesh": [5, 2, 1], "electron_barrier_with_HSE06_edges_eV": 0.82, "ceramic_HSE06_gap_on_its_mesh_eV": 2.93, "barrier_range_over_the_middle_atoms_eV": 0.28, "barrier_definition": "The bulk's HSE06 conduction edge, lined up on the electrostatic potential at the slab's middle atoms, less the slab's r²SCAN+rVV10 Fermi level. The range is the span of those atoms' line-ups. That span is between single sites of a thin, relaxed slab, and isn't the mean's error. In 173 test designs the innermost atoms alone moved the mean by at most about 0.25 eV.", "bulk_HSE06_and_r2SCAN_edges_seconds_on_16_CPUs": 9, "crystals": ["PbTiO₃ is indexed in P4mm, with a = 3.874 Å, c = 4.215 Å, as DFT relaxed it. It started from the Crystallography Open Database's entry 2107521, which PET-MAD relaxed first."], "structure_relaxed_by_PET_MAD": {"cell_angstrom": [[3.874, 4.215, 0.0], [-7.749, 8.43, 0.0], [0.0, 0.0, 30.282]], "elements": ["Ti", "Ti", "Ti", "Ti", "O", "O", "O", "O", "O", "O", "O", "O", "Pb", "Pb", "Pb", "Pb", "O", "O", "O", "O", "Ti", "Ti", "Ti", "Ti", "O", "O", "O", "O", "O", "O", "O", "O", "Pb", "Pb", "Pb", "Pb", "O", "O", "O", "O", "Ti", "Ti", "Ti", "Ti", "O", "O", "O", "O", "O", "O", "O", "O", "Pb", "Pb", "Pb", "Pb", "O", "O", "O", "O", "Re", "Re", "Re", "Re", "Re", "Re", "Re", "Re", "Re", "Re", "Re", "Re", "Re", "Re", "Re", "Re", "Re", "Re", "Re", "Re", "Re", "Re", "Re", "Re", "Re", "Re", "Re", "Re", "Re", "Re", "Re", "Re", "Re", "Re", "Re", "Re", "Re", "Re", "Re", "Re"], "positions_angstrom": [[-1.937, 6.157, 5.698], [-1.937, 10.372, 5.698], [-5.812, 10.372, 5.698], [1.937, 6.157, 5.698], [-1.938, 7.908, 5.649], [-5.812, 7.908, 5.649], [1.937, 3.693, 5.649], [-1.938, 3.693, 5.649], [-3.875, 5.837, 5.5], [-3.875, 10.052, 5.5], [-0.0, 1.622, 5.5], [-0.0, 5.837, 5.5], [-0.0, 8.373, 7.38], [-3.874, 8.373, 7.38], [-3.874, 12.588, 7.38], [-0.0, 4.158, 7.38], [-1.938, 5.849, 7.504], [-1.938, 10.064, 7.504], [-5.812, 10.064, 7.504], [1.937, 5.849, 7.504], [-1.937, 6.181, 9.474], [-1.937, 10.396, 9.474], [-5.812, 10.396, 9.474], [1.937, 6.181, 9.474], [-1.937, 7.945, 9.474], [-5.812, 7.945, 9.474], [1.937, 3.73, 9.474], [-1.937, 3.73, 9.474], [-3.874, 5.821, 9.474], [-3.874, 10.036, 9.474], [0.0, 1.606, 9.474], [-0.0, 5.821, 9.474], [-3.817, 4.235, 11.402], [-3.861, 8.405, 11.34], [-0.02, 0.025, 11.377], [-0.004, 4.259, 11.389], [-2.017, 5.832, 11.389], [-1.984, 10.075, 11.451], [-5.765, 10.041, 11.433], [2.003, 5.792, 11.376], [-1.878, 6.166, 13.391], [-1.973, 10.3, 13.347], [-5.772, 10.399, 13.324], [1.956, 6.237, 13.325], [-1.998, 7.972, 13.47], [-5.874, 7.859, 13.535], [2.064, 3.723, 13.319], [-1.931, 3.796, 13.239], [-3.953, 5.833, 13.476], [-3.903, 9.898, 13.471], [0.074, 1.671, 13.398], [0.015, 5.926, 13.185], [-3.612, 4.106, 15.392], [-3.879, 8.089, 15.178], [-0.157, 0.116, 15.327], [0.066, 4.311, 15.441], [-1.877, 5.734, 15.191], [-2.16, 10.029, 15.626], [-5.626, 10.309, 15.549], [1.872, 5.86, 15.15], [5.714, 8.649, 18.233], [3.655, 6.597, 18.2], [0.98, 7.04, 18.149], [2.936, 9.154, 18.192], [0.226, 9.687, 18.202], [-2.267, 10.038, 17.468], [2.181, 11.737, 18.215], [-0.42, 12.354, 18.159], [-3.188, 12.397, 18.157], [-1.689, 14.549, 17.404], [3.274, 5.089, 20.344], [5.188, 7.18, 20.31], [2.483, 7.643, 20.336], [4.426, 9.754, 20.314], [1.711, 10.205, 20.343], [-1.044, 10.635, 20.296], [-0.189, 8.104, 20.302], [0.989, 12.775, 20.312], [-1.766, 13.173, 20.272], [-3.774, 10.948, 20.194], [5.621, 8.768, 22.557], [3.684, 6.66, 22.557], [0.972, 7.082, 22.557], [2.909, 9.189, 22.557], [0.197, 9.611, 22.557], [-2.515, 10.032, 22.557], [2.134, 11.718, 22.557], [-0.578, 12.14, 22.557], [-3.29, 12.561, 22.557], [-1.353, 14.669, 22.557], [3.297, 5.115, 24.782], [5.234, 7.222, 24.782], [2.522, 7.644, 24.782], [4.459, 9.751, 24.782], [1.747, 10.173, 24.782], [-0.965, 10.594, 24.782], [-0.19, 8.065, 24.782], [0.972, 12.702, 24.782], [-1.74, 13.123, 24.782], [-3.677, 11.016, 24.782]]}, "structure_relaxed_by_DFT": {"cell_angstrom": [[3.874, 4.215, 0.0], [-7.749, 8.43, 0.0], [0.0, 0.0, 30.282]], "elements": ["Ti", "Ti", "Ti", "Ti", "O", "O", "O", "O", "O", "O", "O", "O", "Pb", "Pb", "Pb", "Pb", "O", "O", "O", "O", "Ti", "Ti", "Ti", "Ti", "O", "O", "O", "O", "O", "O", "O", "O", "Pb", "Pb", "Pb", "Pb", "O", "O", "O", "O", "Ti", "Ti", "Ti", "Ti", "O", "O", "O", "O", "O", "O", "O", "O", "Pb", "Pb", "Pb", "Pb", "O", "O", "O", "O", "Re", "Re", "Re", "Re", "Re", "Re", "Re", "Re", "Re", "Re", "Re", "Re", "Re", "Re", "Re", "Re", "Re", "Re", "Re", "Re", "Re", "Re", "Re", "Re", "Re", "Re", "Re", "Re", "Re", "Re", "Re", "Re", "Re", "Re", "Re", "Re", "Re", "Re", "Re", "Re"], "positions_angstrom": [[-1.937, 6.157, 5.698], [-1.937, 10.372, 5.698], [-5.812, 10.372, 5.698], [1.937, 6.157, 5.698], [-1.938, 7.908, 5.649], [-5.812, 7.908, 5.649], [1.937, 3.693, 5.649], [-1.938, 3.693, 5.649], [-3.875, 5.837, 5.5], [-3.875, 10.052, 5.5], [-0.0, 1.622, 5.5], [-0.0, 5.837, 5.5], [0.0, 8.373, 7.38], [-3.874, 8.373, 7.38], [-3.874, 12.588, 7.38], [0.0, 4.158, 7.38], [-1.938, 5.849, 7.504], [-1.938, 10.064, 7.504], [-5.812, 10.064, 7.504], [1.937, 5.849, 7.504], [-1.937, 6.181, 9.474], [-1.937, 10.396, 9.474], [-5.812, 10.396, 9.474], [1.937, 6.181, 9.474], [-1.937, 7.945, 9.474], [-5.812, 7.945, 9.474], [1.937, 3.73, 9.474], [-1.937, 3.73, 9.474], [-3.874, 5.821, 9.474], [-3.874, 10.036, 9.474], [0.0, 1.606, 9.474], [0.0, 5.821, 9.474], [-3.849, 4.234, 11.393], [-3.853, 8.406, 11.36], [0.008, 0.009, 11.358], [-0.005, 4.237, 11.366], [-2.007, 5.828, 11.38], [-1.951, 10.061, 11.435], [-5.79, 10.039, 11.406], [1.999, 5.806, 11.36], [-1.871, 6.162, 13.363], [-1.975, 10.311, 13.371], [-5.766, 10.425, 13.298], [1.958, 6.203, 13.303], [-1.972, 7.966, 13.4], [-5.865, 7.876, 13.468], [2.056, 3.753, 13.242], [-1.946, 3.775, 13.277], [-3.932, 5.84, 13.469], [-3.906, 9.949, 13.342], [0.076, 1.681, 13.36], [0.018, 5.902, 13.179], [-3.637, 4.139, 15.268], [-3.847, 8.113, 15.15], [-0.101, 0.078, 15.208], [0.06, 4.247, 15.321], [-1.858, 5.751, 15.185], [-2.204, 9.952, 15.491], [-5.596, 10.394, 15.469], [1.899, 5.763, 15.122], [5.636, 8.734, 18.091], [3.673, 6.6, 18.078], [0.923, 7.06, 18.046], [2.837, 9.161, 18.028], [0.096, 9.679, 18.068], [-2.392, 10.069, 17.403], [2.076, 11.691, 18.071], [-0.548, 12.352, 18.047], [-3.332, 12.372, 18.007], [-1.58, 14.621, 17.325], [3.168, 5.086, 20.173], [5.136, 7.194, 20.119], [2.421, 7.658, 20.132], [4.325, 9.737, 20.135], [1.63, 10.208, 20.151], [-1.099, 10.644, 20.115], [-0.279, 8.087, 20.126], [0.899, 12.774, 20.12], [-1.882, 13.166, 20.117], [-3.816, 10.951, 20.052], [5.577, 8.764, 22.399], [3.64, 6.656, 22.399], [0.928, 7.078, 22.399], [2.865, 9.185, 22.399], [0.153, 9.607, 22.399], [-2.559, 10.028, 22.399], [2.09, 11.714, 22.399], [-0.622, 12.136, 22.399], [-3.334, 12.557, 22.399], [-1.397, 14.665, 22.399], [3.252, 5.111, 24.624], [5.19, 7.218, 24.624], [2.478, 7.64, 24.624], [4.415, 9.747, 24.624], [1.703, 10.169, 24.624], [-1.009, 10.59, 24.624], [-0.234, 8.061, 24.624], [0.928, 12.698, 24.624], [-1.784, 13.119, 24.624], [-3.721, 11.012, 24.624]]}, "notes_on_the_results": {"warnings": ["The ceramic's highest atom, from which the height is taken, is one O that stands 0.28 Å higher than the top of the bare face. It needn't have risen alone."]}, "run_times": ["search of a film's placings with PET-MAD (100 atoms): 108 s on 16 vCPUs (AMD EPYC).", "r²SCAN+rVV10 relaxation of a slab, 5 runs (40 to 100 atoms): 64 to 922 s each on 16 vCPUs (AMD EPYC, Intel Xeon).", "r²SCAN+rVV10 levels of a slab (100 atoms): 61 s on 16 vCPUs (AMD EPYC)."]}